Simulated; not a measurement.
{"formula": "Ba2SnTe2Se2", "space_group": "P2_1/m", "property": "electric field gradients and quadrupole couplings", "method": {"name": "r²SCAN+rVV10", "program": "dft", "known_error": "In our tests on 74 crystals, 83 quadrupole couplings of various elements lay typically 10% from the measured ones, and within 25% four times in five, though small ones can be far off."}, "notes": ["The gradients are for atoms at rest. Vzz is the tensor's principal value of largest size. A coupling is the size of eQVzz/h, for the isotope's tabulated quadrupole moment Q (Stone, IAEA, INDC(NDS)-0833, 2021). A site's number counts its element's sites in the structure's order.", "Spin–orbit coupling is left out, which can move the gradients at and beside Sn and Te. In our tests it moved some heavy elements' by next to nothing, and Bi's in Bi₂Se₃ by over half.", "The remaining notes are on the crystal's structure and ground state.", "Without spin–orbit coupling, a narrow gap in r²SCAN+rVV10 of a compound of Sb, Te, Hg or Tl can be too wide as well as too narrow.", "With spin–orbit coupling a gap in r²SCAN+rVV10 is usually too narrow, so it needn't be nearer the real one than the gap without."], "structure": {"cell": {"a": 7.681, "b": 7.309, "c": 9.209, "beta": 107.44}, "sites": [["Ba", "2e", 0.2125, 0.25, 0.0498], ["Ba", "2e", 0.226, 0.25, 0.5604], ["Sn", "2e", 0.7702, 0.25, 0.6898], ["Te", "2e", 0.5894, 0.25, 0.3868], ["Te", "2e", 0.6021, 0.25, 0.9112], ["Se", "4f", 0.0012, 0.0105, 0.2528]], "relaxed_in": "r²SCAN+rVV10", "starting_structure": "a guess, made by putting other elements into another crystal's structure, and relaxing or resizing it with learned potentials"}, "values": {"sites": {"Ba1": {"Vzz_1e21_V_per_m2": 5.23, "asymmetry": 0.71, "Vzz_axis": "at 67° to its shortest bond (to Se)", "isotope": "137Ba", "quadrupole_coupling_size_MHz": 29.9, "highest_NQR_line_MHz": 16.1}, "Ba2": {"Vzz_1e21_V_per_m2": -4.7, "asymmetry": 0.15, "Vzz_axis": "at 42° to its shortest bond (to Se)", "isotope": "137Ba", "quadrupole_coupling_size_MHz": 26.8, "highest_NQR_line_MHz": 13.5}, "Sn": {"Vzz_1e21_V_per_m2": -1.93, "asymmetry": 0.36}, "Te1": {"Vzz_1e21_V_per_m2": 52.6, "asymmetry": 0.02}, "Te2": {"Vzz_1e21_V_per_m2": 52.4, "asymmetry": 0.03}, "Se": {"Vzz_1e21_V_per_m2": 28.3, "asymmetry": 0.08}}}, "ground_state": {"method": "r²SCAN+rVV10", "program": "dft", "energy_above_hull_meV_per_atom": 0, "magnetic_order": "none"}, "run_times": {"this_property": ["r²SCAN+rVV10 single point with electric field gradients (14 atoms, 90 k-points): 17 s on 16 vCPUs (AMD EPYC)."]}}